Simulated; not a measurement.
{"formula": "KRh2SbP", "space_group": "I4mm", "property": "Bader charges", "method": {"name": "r²SCAN, with Bader's analysis of the density", "program": "our DFT code", "known_error": "In our tests on over 100 crystals, our DFT code's and VASP's mean charges of an element differed by 0.01 e in the median, and by about 0.3 e at most, in perchlorates, where our DFT code's match a calculation with all the electrons."}, "notes": ["A Bader charge is not an oxidation state: in a salt it's usually smaller, and in an alloy it also counts how the atoms share the space.", "Our own script averages the atoms' charges, and gives any maximum of the density on a bond between two like atoms of a non-metal or metalloid to those atoms.", "Electrons between the atoms, as in an electride, count as an atom's unless the density has a maximum there.", "The values leave out spin–orbit coupling."], "values": {"mean_charges_e": {"K": 0.79, "Rh": -0.3, "Sb": 0.06, "P": -0.25}, "mean_basin_volumes_Å3": {"K": 21.2, "Rh": 18.8, "Sb": 32.7, "P": 22.0}}, "structure": {"cell": {"a": 4.006, "c": 14.141}, "sites": [["K", "2a", 0, 0, 0], ["Rh", "4b", 0, 0.5, 0.2166], ["Sb", "2a", 0, 0, 0.3356], ["P", "2a", 0, 0, 0.6378]], "relaxed_in": "r²SCAN", "starting_structure": "a calculated one from the Open Quantum Materials Database"}, "ground_state": {"method": "r²SCAN", "program": "our DFT code", "energy_above_hull_meV_per_atom": 8, "magnetic_order": "none"}, "run_times": {"this_property": ["Our DFT code, r²SCAN single point with Bader charges (5 atoms, 800 k-points): 11 s on 4 vCPUs (AMD EPYC)."]}}